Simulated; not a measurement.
{"formula": "Ti4GaSnC2", "space_group": "P-6m2", "property": "relaxed structure and formation energy", "method": {"name": "r²SCAN", "program": "dft", "known_error": "On alloys and other crystals with few anions or none in our tests, it missed measured formation enthalpies by 0.05 eV per atom and volumes by 1.5% on average. Its competing phases and elements may have used any of our builds. Put on one zero, their energies agreed within 0.13 meV per atom in nine of ten, but about one magnetic run in fifty ended in another state."}, "notes": ["A learned potential took the relaxation's first steps, and DFT finished it. No distortion of lower symmetry was looked for, except any that an order of spins or orbitals brings, so the crystal may be unstable against one.", "The values with spin–orbit coupling rest on a further run, with no atom moved. All the others leave it out.", "The hull is built from a list of measured and predicted phases of these elements, in the same method. Most of those were relaxed by a learned potential and then loosely by DFT, which in a few left the potential's cell as it was.", "In our tests the cohesive energies of 22 transition metals missed by 0.4 eV per atom on average, and a compound carries its elements' errors in proportion.", "The states at the Fermi level are averaged over about 0.1 eV.", "A label such as Ti1 counts that element's sites, in the structure's order.", "Our list of phases has no other structure of this formula, so none was compared.", "r²SCAN puts grey tin, the reference for Sn, about 0.1 eV per atom too far below white tin, the metal (against the real difference in Mehl et al., arXiv:2010.07168). So a metal's formation energy can be about 0.1 eV too high for each Sn atom, as our fit to measured intermetallics also finds, with a wide scatter. That changes its energy above the hull only where elemental Sn is a competing phase."], "values": {"formation_energy_eV_per_atom": -0.825, "energy_above_hull_meV_per_atom": 2, "cohesive_energy_eV_per_atom": 5.83, "band_gap_eV": 0.0, "states_at_fermi_level_per_eV_per_atom": 0.32, "unenhanced_sommerfeld_coefficient_mJ_per_K2_per_mol_of_atoms": 0.75, "density_g_per_cm3": 5.89, "volume_Å3_per_atom": 14.24, "magnetic_order": "none", "formation_energy_with_spin_orbit_eV_per_atom": -0.825, "band_gap_with_spin_orbit_eV": 0.0, "states_at_fermi_level_with_spin_orbit_per_eV_per_atom": 0.32, "dimensions_of_bonding": 3, "is_polar": false, "nearest_neighbours_Å": {"Ti–C": 2.12, "Ti–Ga": 2.82, "Ti–Sn": 2.95}, "neighbours": {"Ti1": "3 C at 2.12 Å, 9 Ti (3 at 2.88 and 6 at 3.12 Å) and 3 Sn at 2.95 Å", "Ti2": "3 C at 2.12 Å, 3 Ga at 2.82 Å and 9 Ti (3 at 2.88 and 6 at 3.12 Å)", "Ga": "6 Ti at 2.82 Å and 6 Ga at 3.12 Å [anticuboctahedron]", "Sn": "6 Ti at 2.95 Å and 6 Sn at 3.12 Å [anticuboctahedron]", "C": "6 Ti at 2.12 Å [CTi₆ octahedron, angles 86 to 95°]"}, "lowest_mixture_of_other_formulas": [{"formula": "Ti2GaC", "space_group": "P6_3/mmc", "share_of_atoms": 0.5, "formation_energy_eV_per_atom": -0.852, "structure_is_from": "the Materials Project"}, {"formula": "Ti2SnC", "space_group": "P6_3/mmc", "share_of_atoms": 0.5, "formation_energy_eV_per_atom": -0.8, "structure_is_from": "the Materials Project"}], "energy_above_that_mixture_meV_per_atom": 2}, "structure": {"cell": {"a": 3.119, "c": 13.517}, "sites": [["Ti", "2g", 0, 0, 0.327], ["Ti", "2h", "1/3", "2/3", 0.1604], ["Ga", "1a", 0, 0, 0], ["Sn", "1d", "1/3", "2/3", 0.5], ["C", "2i", "2/3", "1/3", 0.2438]], "relaxed_in": "r²SCAN", "before_relaxation": {"source": "a calculated one from the Open Quantum Materials Database", "space_group": "P-6m2", "cell": {"a": 3.129, "c": 13.582}, "sites": [["Ti", "2g", 0, 0, 0.3271], ["Ti", "2h", "1/3", "2/3", 0.1608], ["Ga", "1a", 0, 0, 0], ["Sn", "1d", "1/3", "2/3", 0.5], ["C", "2i", "2/3", "1/3", 0.244]]}}, "notes_on_the_results": {"notes": ["Through its 3 C, each Ti shares edges with 3 Ti, and corners with 9 Ti (Ti–C–Ti 94 to 180°). That count leaves out Ga and Sn.", "The formation energy is relative to ω-Ti (lower in r²SCAN than its usual form), α-Ga, grey Sn and graphite.", "No lower state came from starting with parallel spins."]}, "run_times": {"relaxation_and_ground_state": ["The learned potential PET-MAD, first guess at the structure, which DFT may not use (8 atoms): 9 s on 4 vCPUs (AMD EPYC).", "r²SCAN single point, 5 runs (8 atoms): from 9 s (363 k-points, light settings) to 21 s (1,024 k-points) on 4 vCPUs (AMD EPYC), summing to 72 s.", "r²SCAN relaxation (8 atoms, 432 k-points, 5 steps): 18 s on 4 vCPUs (AMD EPYC).", "r²SCAN relaxation (8 atoms, 1,024 k-points, 3 steps): 8 s on 16 vCPUs (AMD EPYC).", "r²SCAN single point with band energies (8 atoms, 507 k-points, bands at 164 k-points): 29 s on 4 vCPUs (AMD EPYC).", "r²SCAN single point with density of states (8 atoms, 243 k-points, 1,944-point k-mesh for the density of states): 18 s on 4 vCPUs (AMD EPYC).", "r²SCAN+SOC single point with density of states (8 atoms, 243 k-points, 1,944-point k-mesh for the density of states): 18 s on 16 vCPUs (AMD EPYC).", "Together these used 17 vCPU-minutes."]}}